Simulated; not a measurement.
{"formula": "Hf2Ta2Al3", "space_group": "P6/mmm", "property": "relaxed structure and formation energy", "method": {"name": "r²SCAN", "program": "dft", "known_error": "On alloys and other crystals with few anions or none in our tests, it missed measured formation enthalpies by 0.05 eV per atom and volumes by 1.5% on average. Its competing phases and elements may have used any of our builds. Put on one zero, their energies agreed within 0.13 meV per atom in nine of ten, but about one magnetic run in fifty ended in another state."}, "notes": ["A learned potential took the relaxation's first steps, and DFT finished it. No distortion of lower symmetry was looked for, except any that an order of spins or orbitals brings, so the crystal may be unstable against one.", "The values with spin–orbit coupling rest on a further run, with no atom moved. All the others leave it out.", "The hull is built from a list of measured and predicted phases of these elements, in the same method. Most of those were relaxed by a learned potential and then loosely by DFT, which in a few left the potential's cell as it was.", "In our tests the cohesive energies of 22 transition metals missed by 0.4 eV per atom on average, and a compound carries its elements' errors in proportion.", "The states at the Fermi level are averaged over about 0.1 eV.", "The formation energy is relative to hcp Hf, bcc Ta and fcc Al.", "Our list of phases has no other structure of this formula, so none was compared."], "structure": {"cell": {"a": 5.205, "c": 5.289}, "sites": [["Hf", "2c", "1/3", "2/3", 0], ["Ta", "2e", 0, 0, 0.2377], ["Al", "3g", 0.5, 0, 0.5]], "relaxed_in": "r²SCAN", "before_relaxation": {"source": "a calculated one, made by putting other elements into a structure from the Materials Project or the Crystallography Open Database and relaxing it with the learned potential PET-OMat", "space_group": "P6/mmm", "cell": {"a": 5.235, "c": 5.319}, "sites": [["Hf", "2c", "1/3", "2/3", 0], ["Ta", "2e", 0, 0, 0.2398], ["Al", "3g", 0.5, 0, 0.5]]}}, "values": {"formation_energy_eV_per_atom": -0.411, "energy_above_hull_meV_per_atom": 0, "cohesive_energy_eV_per_atom": 6.04, "band_gap_eV": 0.0, "states_at_fermi_level_per_eV_per_atom": 0.47, "unenhanced_sommerfeld_coefficient_mJ_per_K2_per_mol_of_atoms": 1.11, "density_g_per_cm3": 10.7, "volume_Å3_per_atom": 17.72, "magnetic_order": "none", "formation_energy_with_spin_orbit_eV_per_atom": -0.414, "band_gap_with_spin_orbit_eV": 0.0, "states_at_fermi_level_with_spin_orbit_per_eV_per_atom": 0.44, "dimensions_of_bonding": 3, "is_polar": false, "nearest_neighbours_Å": {"Ta–Ta": 2.51, "Al–Al": 2.6, "Hf–Hf": 3.0}, "neighbours": {"Hf": "3 Hf at 3.00 Å, 6 Al at 3.04 Å and 6 Ta at 3.26 Å", "Ta": "2 Ta at 2.51 and 2.77 Å, 6 Al at 2.95 Å and 6 Hf at 3.26 Å", "Al": "4 Al at 2.60 Å, 4 Ta at 2.95 Å and 4 Hf at 3.04 Å [icosahedron]"}, "lowest_mixture_of_other_formulas": [{"formula": "Ta2Al", "space_group": "P4_2/mnm", "share_of_atoms": 0.429, "formation_energy_eV_per_atom": -0.302, "structure_is_from": "the Materials Project"}, {"formula": "Hf6Al7", "space_group": "R-3m", "share_of_atoms": 0.371, "formation_energy_eV_per_atom": -0.489, "structure_is_from": "Alexandria"}, {"formula": "Hf4Al3", "space_group": "P6/mmm", "share_of_atoms": 0.2, "formation_energy_eV_per_atom": -0.446, "structure_is_from": "the Materials Project"}], "energy_above_that_mixture_meV_per_atom": -11}, "notes_on_the_results": {"notes": ["The relaxed crystal is itself among the listed phases, one built by analogy with a form of Hf₂Zr₂Al₃.", "No lower state came from starting with parallel or opposed spins."]}, "run_times": {"relaxation_and_ground_state": ["r²SCAN single point, 10 runs: from 6 s (7 atoms, 5×5×5 k-mesh, spin-polarised) to 20 s (14 atoms, 196 k-points, spin-polarised, light settings) on 4 vCPUs, summing to 94 s.", "r²SCAN single point, 3 runs: from 4 s (7 atoms, 10×10×10 k-mesh) to 20 s (14 atoms, 168 k-points, spin-polarised, light settings) on 16 vCPUs, summing to 36 s.", "r²SCAN single point (14 atoms, 196 k-points, spin-polarised, light settings): 3 s on one H100 GPU.", "r²SCAN relaxation (7 atoms, 7×7×7 k-mesh, 5 steps): 14 s on 4 vCPUs (Intel Xeon Platinum 8488C).", "r²SCAN single point with band energies (7 atoms, 8×8×8 k-mesh, bands at 171 k-points): 6 s on 16 vCPUs (AMD EPYC).", "r²SCAN single point with density of states (7 atoms, 6×6×6 k-mesh, 12×12×12 k-mesh for the density of states): 4 s on 16 vCPUs (AMD EPYC).", "r²SCAN+SOC single point with density of states (7 atoms, 6×6×6 k-mesh, 12×12×12 k-mesh for the density of states): 9 s on 16 vCPUs (AMD EPYC).", "Together these used 22 vCPU-minutes and 3 s of an H100."]}}